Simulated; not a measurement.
{"formula": "Co4ZnGe2", "space_group": "R-3m", "property": "Bader charges", "method": {"name": "r²SCAN, with Bader's analysis of the density", "program": "our DFT code", "known_error": "In our tests on over 100 crystals, our DFT code's and VASP's mean charges of an element differed by 0.01 e in the median, and by about 0.3 e at most, in perchlorates, where our DFT code's match a calculation with all the electrons."}, "notes": ["Sites are numbered by element in the order of the structure's list, and are given only where an element's atoms differ by 0.05 e or more.", "A Bader charge is not an oxidation state: in a salt it's usually smaller, and in an alloy it also counts how the atoms share the space.", "Our own script averages the atoms' charges, and gives any maximum of the density on a bond between two like atoms of a non-metal or metalloid to those atoms.", "Electrons between the atoms, as in an electride, count as an atom's unless the density has a maximum there.", "The remaining notes are on the crystal's structure and ground state.", "r²SCAN puts the magnetic metals Cr, Fe and Co too low in energy beside many of their compounds, so one that has been made can seem unstable, most of all where that element is among its competing phases."], "caution": "The crystal's structure or ground state is in some doubt; see the notes after the results.", "structure": {"cell": {"a": 3.919, "c": 19.288}, "sites": [["Co", "6c", 0, 0, 0.1258], ["Co", "6c", 0, 0, 0.3767], ["Zn", "3a", 0, 0, 0], ["Ge", "6c", 0, 0, 0.2456]], "relaxed_in": "r²SCAN", "starting_structure": "a calculated one from the Alexandria database"}, "values": {"mean_charges_e": {"Co": -0.07, "Zn": 0.31, "Ge": -0.01}, "charges_of_unlike_sites_e": {"Co1": -0.02, "Co2": -0.13}, "mean_basin_volumes_Å3": {"Co": 12.0, "Zn": 9.9, "Ge": 13.7}}, "ground_state": {"method": "r²SCAN", "program": "our DFT code", "energy_above_hull_meV_per_atom": 177, "magnetic_order": "antiferromagnetic"}, "notes_on_the_results": {"notes": ["The remaining notes are on the crystal's structure and ground state.", "DFT often gives a metal weak moments that the real one lacks, so this one's may not be real."]}, "run_times": {"this_property": ["Our DFT code, r²SCAN single point with Bader charges (14 atoms, 800 k-points, spin-polarised): 1.8 min on 16 vCPUs (Intel Xeon)."]}}